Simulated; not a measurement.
{"formula": "La2Ni2Zn", "space_group": "Immm", "property": "phonon spectrum", "method": {"name": "harmonic phonons by finite displacements in r²SCAN", "program": "The DFT code for the forces and phonopy 4.13 for the interpolation, with our own scripts for the force constants and sums", "known_error": "In our tests on crystals that r²SCAN makes metals without moments, the entropy at 298 K was typically 2% from the measured one and at worst 13% too low (13 crystals), the highest optical frequency at Γ, without any longitudinal shift, typically 4% and at worst 14% (14), and the zone's boundary wasn't tested."}, "notes": ["The force constants are from frozen waves at 12 distinct wavevectors, on a superlattice that is at least 10 Å across.", "The electrons are smeared by 0.15 eV, which weakens any anomaly that comes from the Fermi surface.", "The sums over the modes are given whether or not the crystal survives to each temperature, and leave out anharmonicity, thermal expansion and the electrons' part.", "The k-points can move a metal's low modes far: in our tests a denser mesh raised one by half in one metal, and made a large imaginary one real in another.", "An instability that the Fermi surface causes between the calculated wavevectors could be missed, as could a weak one to a uniform strain.", "The Debye temperature is that of a Debye spectrum with the same mean frequency, and can lie far from the usual one, which rests on the sound waves.", "The dispersion's lines are in the reciprocal axes of the conventional cell, and run from Γ up to the wave that doubles the primitive cell. A point with * is interpolated, which is least sure for the lowest branches, and can make a real mode imaginary.", "Wavevectors q are in the reciprocal axes of the conventional cell."], "values": {"has_imaginary_modes": false, "highest_frequency_cm-1": 179, "optical_frequencies_at_gamma_cm-1": [82, 92, 93, 98, 104, 108, 121, 124, 126, 134, 166, 179], "frequencies_at_zone_boundary_cm-1": {"q = (1/2, 0, 1/2)": [36, 55, 61, 70, 82, 84, 103, 108, 113, 119, 122, 126, 141, 167, 169], "q = (0, 0, 1)": [43, 48, 52, 62, 69, 91, 98, 104, 114, 117, 120, 125, 125, 174, 177], "q = (1/2, 1/2, 0)": [50, 55, 63, 79, 80, 86, 96, 99, 108, 118, 126, 130, 136, 164, 169], "q = (0, 1/2, 1/2)": [52, 54, 59, 62, 75, 96, 98, 103, 106, 114, 118, 120, 138, 158, 178]}, "dispersion_cm-1": {"(ζ, 0, 0)": {"ζ = 0": [0, 0, 0, 82, 92, 93, 98, 104, 108, 121, 124, 126, 134, 166, 179], "ζ = 1/4*": [28, 36, 65, 81, 84, 85, 106, 108, 111, 115, 120, 127, 133, 166, 173], "ζ = 1/2": [50, 55, 58, 71, 76, 98, 103, 105, 113, 118, 121, 126, 140, 168, 170], "ζ = 3/4*": [47, 58, 64, 70, 81, 91, 94, 99, 120, 120, 122, 125, 132, 172, 176], "ζ = 1": [43, 48, 52, 62, 69, 91, 98, 104, 114, 117, 120, 125, 125, 174, 177]}, "(0, ζ, 0)": {"ζ = 0": [0, 0, 0, 82, 92, 93, 98, 104, 108, 121, 124, 126, 134, 166, 179], "ζ = 1/4*": [21, 33, 50, 78, 85, 85, 99, 100, 105, 119, 121, 130, 133, 164, 179], "ζ = 1/2": [39, 59, 64, 66, 69, 90, 96, 96, 112, 116, 119, 123, 136, 158, 178], "ζ = 3/4*": [41, 49, 58, 66, 74, 89, 95, 100, 115, 116, 123, 124, 131, 165, 177], "ζ = 1": [43, 48, 52, 62, 69, 91, 98, 104, 114, 117, 120, 125, 125, 174, 177]}, "(0, 0, ζ)": {"ζ = 0": [0, 0, 0, 82, 92, 93, 98, 104, 108, 121, 124, 126, 134, 166, 179], "ζ = 1/4*": [12, 12, 36, 73, 86, 89, 105, 105, 110, 121, 124, 126, 131, 167, 178], "ζ = 1/2": [25, 27, 56, 75, 75, 81, 103, 104, 111, 119, 122, 125, 131, 169, 177], "ζ = 3/4*": [36, 41, 53, 66, 73, 95, 100, 101, 107, 117, 119, 125, 131, 172, 177], "ζ = 1": [43, 48, 52, 62, 69, 91, 98, 104, 114, 117, 120, 125, 125, 174, 177]}}, "density_of_states": {"bin_width_cm-1": 10, "percent_of_modes": [0, 0, 1, 2, 5, 7, 6, 8, 7, 9, 11, 11, 11, 7, 0, 0, 8, 5]}, "mean_frequency_cm-1": 103, "mean_frequency_by_element_cm-1": {"La": 83, "Ni": 106, "Zn": 135}, "debye_temperature_of_the_mean_frequency_K": 197, "widest_gap_cm-1": 17, "branch_groups": [{"branches": 13, "range_cm-1": [0, 141], "kinetic_energy_percent": {"La": 45, "Ni": 43, "Zn": 12}}, {"branches": 2, "range_cm-1": [158, 179], "kinetic_energy_percent": {"Zn": 71, "Ni": 22}}], "zero_point_energy_meV_per_atom": 19.1, "vibrational_free_energy_meV_per_atom": {"50 K": 18, "100 K": 11, "200 K": -18, "298 K": -59, "600 K": -229, "1000 K": -514}, "vibrational_entropy_J_per_K_mol_atoms": {"50 K": 7.6, "100 K": 19.5, "200 K": 35.1, "298 K": 44.7, "600 K": 61.9, "1000 K": 74.6}, "isochoric_heat_capacity_J_per_K_mol_atoms": {"50 K": 13.0, "100 K": 20.6, "200 K": 23.7, "298 K": 24.4, "600 K": 24.8, "1000 K": 24.9}, "isochoric_specific_heat_at_298_K_J_per_g_K": 0.265, "mean_on_site_force_constant_N_per_m": {"La": 65, "Ni": 42, "Zn": 76}, "rms_displacement_along_one_axis_at_298_K_Å": {"La": 0.117, "Ni": 0.131, "Zn": 0.107}, "rms_displacement_along_one_axis_at_0_K_Å": {"La": 0.042, "Ni": 0.055, "Zn": 0.047}, "rms_displacement_by_axis_at_298_K_Å": {"La": {"a": 0.12, "b": 0.113, "c": 0.118}, "Ni": {"a": 0.111, "b": 0.151, "c": 0.129}, "Zn": {"a": 0.101, "b": 0.102, "c": 0.118}}}, "structure": {"cell": {"a": 4.41, "b": 5.48, "c": 8.415}, "sites": [["La", "4i", 0, 0, 0.3033], ["Ni", "4g", 0, 0.2473, 0], ["Zn", "2b", 0, 0.5, 0.5]], "relaxed_in": "r²SCAN", "starting_structure": "a calculated one from the Materials Project"}, "ground_state": {"method": "r²SCAN", "program": "dft", "energy_above_hull_meV_per_atom": 3, "magnetic_order": "none"}, "notes_on_the_results": {"notes": ["The zone's boundary is listed only where a wave doubles the cell. The softest mode there has 73% of its kinetic energy on La and 20% on Ni. La moves furthest."]}, "run_times": {"this_property": ["r²SCAN single point (5 atoms, 1,024 k-points): 15 s on 4 vCPUs (AMD EPYC).", "r²SCAN single point, 54 runs: from 22 s (5 atoms, 1,024 k-points) to 2.3 min (20 atoms, 256 k-points) on 16 vCPUs (AMD EPYC), summing to 70 min.", "phonopy, phonon spectrum and thermal properties from given force constants (5 atoms): 2 s on 4 vCPUs (AMD EPYC).", "phonopy, phonon density of states from given force constants (5 atoms): 2 s on 4 vCPUs (AMD EPYC).", "phonopy, phonon dispersion from given force constants (5 atoms): 2 s on 4 vCPUs (AMD EPYC).", "Together these used 19 vCPU-hours."]}}